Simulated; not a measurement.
{"formula": "FeVO4", "space_group": "I-4", "property": "magnetocrystalline anisotropy and orbital moments", "method": {"name": "r²SCAN with spin–orbit coupling, in the projected form, by second variation", "program": "dft", "known_error": "On insulators with first-row d³ or high-spin d⁵ ions in our tests, it missed the measured anisotropy by up to 0.35 meV per magnetic atom. On eight of those in the DFT code, second variation missed by up to 0.13 meV, which was half of that crystal's measured value, and gave the wrong sign for one with a tiny anisotropy. r²SCAN has no unique form for spins that can tilt. On 60 random magnets with small cells, in the DFT code but with older PAW data and coarser k-meshes, the spin–orbit part in its multicollinear form, which we trust less, differed from the projected form's by a median of 21%, and had the other sign for 6. In the projected form, second variation came within 10% of self-consistent runs for 56 of the 58 of those that had both."}, "notes": ["The anisotropy is for 0 K, and includes the dipolar energy. We haven't tested the orbital moments against measurements.", "The remaining notes are on the crystal's structure and ground state.", "In our tests on oxides, the gap in r²SCAN with a U missed measured ones by 0.5 eV on average, and was about as often too wide as too narrow.", "r²SCAN+U can choose the wrong magnetic order, or give one to a crystal that really has none."], "caution": "Some of these results are doubtful; see the notes after them.", "values": {"anisotropy_constant_MJ_per_m3": -0.07, "anisotropy_energy_meV_per_magnetic_atom": -0.057, "easy_plane_at_right_angles_to": "c", "direction_is_clear_of_the_known_error": false, "orbital_moments_μB": {"spins along c": {"Fe": 0.013}, "spins along a": {"Fe": 0.014}}}, "structure": {"cell": {"a": 5.646, "c": 8.186}, "sites": [["Fe", "2a", 0, 0, 0], ["V", "2c", 0, 0.5, 0.25], ["O", "8g", 0.0645, 0.2615, 0.1302]], "relaxed_in": "r²SCAN+U (U = 2.5 eV on Fe and 1 eV on V)", "starting_structure": "a calculated one from the Alexandria database"}, "ground_state": {"method": "r²SCAN+U", "program": "dft", "energy_above_hull_meV_per_atom": 60, "magnetic_order": "antiferromagnetic"}, "notes_on_the_results": {"notes": ["In the calculated order, spins are parallel out to 5.65 Å, and opposed in all of the Fe–Fe pairs at 5.72 Å and in none at 7.98 Å. The real crystal's pattern can be another.", "Spin–orbit coupling is added to the collinear state by second variation. In r²SCAN the spin moments within atomic spheres are Fe ±3.66, O ±0.11 μB. This calculation leaves out the U, so its moments and gap differ from the ground state's. Without spin–orbit coupling, and on a rough k-mesh, the gap is about 2.2 eV.", "The spins come out lying in the plane at right angles to c. Along c they cost 0.057 meV per magnetic atom more, so K = −0.070 MJ/m³. In our tests on insulators semilocal functionals have missed by as much as this K, so which direction is easiest is in some doubt.", "In meV per magnetic atom, the energy along a less that along c is made of −0.0252 from spin–orbit coupling in second variation and −0.0315 from the dipolar fields between the atoms (without a sample's shape). Half the change in each element's spin–orbit energy is Fe −0.0195, V −0.0069, O +0.0012. That splits what two elements cause together equally between them, and would add up to the first part if second order were exact.", "Orbital moments are means over a site's atoms, projected on orthogonalised (Löwdin) atomic orbitals, in second variation, and positive where parallel to the atom's spin.", "The dipolar part is summed over the spin density of the run without spin–orbit coupling. It leaves out each atom's field on itself, taking an atom to be all the points that lie nearest to it. With touching spheres as the atoms, it would be −0.0312 meV per magnetic atom, in place of −0.0315.", "In its projected form, r²SCAN sees the spin density only along the direction that is being tested, so a tilt of the spins away from that direction has no exchange field.", "The finest k-mesh has 256 points, with a smearing of 0.05 eV. The directions are compared by their free energies at that smearing. The PAW data and the cutoff, of 594 eV, are the defaults of the DFT code.", "The remaining notes are on the crystal's structure and ground state.", "Another structure of this formula, a measured one (COD 1525160) in space group P-1, lies 60 meV per atom below the crystal."]}, "run_times": {"this_property": ["r²SCAN single point (12 atoms, 32 k-points, spin-polarised): 30 s on 4 vCPUs (Intel Xeon).", "NumPy and SciPy, dipolar sum over the spin density: 22 s on 4 vCPUs (Intel Xeon).", "r²SCAN single point with force-theorem magnetic anisotropy, continued from the converged state, 2 runs (12 atoms, 32 k-points, spin-polarised): 98 s and 4.3 min (256-point k-mesh for the non-self-consistent bands) on 4 vCPUs (Intel Xeon).", "Together these used 27 vCPU-minutes."]}}